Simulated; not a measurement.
{"formula": "Mg2TaPd3Sb3", "space_group": "Cc", "property": "refractive index and optical absorption", "method": {"name": "r²SCAN by independent particles, moved to HSE06's gap, without excitons, local fields, phonons or spin–orbit coupling", "program": "dft", "known_error": "In our tests on 54 crystals with direct gaps over 1.2 eV, it missed the refractive index measured below the gap by 3% on average, while Abbe numbers were about a quarter too high, and absorption near the edge was often only half the measured."}, "notes": ["If p, d or f levels of Sb form a band edge, spin–orbit coupling mixes them, which can brighten a weak or forbidden transition, though not one that parity forbids.", "The onsets share the error of HSE06's gap. In our tests on nine compounds of Pd, Pt or Ir without moments, none an oxide, fluoride or chloride, HSE06 missed the measured gap by 0.3 eV on average, either way.", "Coordinates of k are in the reciprocal axes of the conventional cell."], "caution": "The crystal's structure or ground state is in some doubt; see the notes after the results.", "structure": {"cell": {"a": 7.692, "b": 13.285, "c": 7.682, "beta": 109.58}, "sites": [["Mg", "4a", 0, 0.0835, 0], ["Mg", "4a", 0.0048, 0.2506, 0.5002], ["Ta", "4a", 0.0048, 0.4165, 0.0011], ["Pd", "4a", 0.3655, 0.4162, 0.1222], ["Pd", "4a", 0.3832, 0.2429, 0.6227], ["Pd", "4a", 0.3877, 0.076, 0.1342], ["Sb", "4a", 0.2469, 0.0834, 0.7545], ["Sb", "4a", 0.2554, 0.2466, 0.2496], ["Sb", "4a", 0.257, 0.4133, 0.7482]], "relaxed_in": "r²SCAN", "starting_structure": "a calculated one from the Open Quantum Materials Database"}, "values": {"refractive_index_at_long_wavelengths": 4.53, "electronic_permittivity": 20.5, "refractive_index_at_589_nm": 4.35, "refractive_index_at_589_nm_by_polarisation": {"nearly perpendicular to the bc plane": 4.2, "at 5° from c": 4.3, "along b": 4.55}, "birefringence_at_long_wavelengths": 0.059, "birefringence_at_589_nm": 0.349, "abbe_number": null, "onset_of_direct_absorption_at_1_per_μm_eV": 0.94, "onset_above_band_gap_eV": 0.34, "onset_of_direct_absorption_at_10_per_μm_eV": 1.06, "direct_absorption_at_589_nm_per_μm": 44, "efficiency_of_an_ideal_solar_cell_0.5_μm_thick_by_direct_absorption_percent": 15.6}, "ground_state": {"method": "r²SCAN", "program": "dft", "energy_above_hull_meV_per_atom": 0, "magnetic_order": "none"}, "notes_on_the_results": {"notes": ["Every transition is moved up by 0.19 eV, which makes the least direct gap 0.85 eV, as in HSE06. The band gap in HSE06 is 0.60 eV, and without phonons nothing is absorbed between the two.", "The transition across r²SCAN's least direct gap, at the zone-boundary point k = (0, 1, 0), is weak: its Kane energy 2|p|²/m is 0.21 eV, as a mean over polarisations. The first transition at that point whose mean Kane energy is 1 eV or more lies 1.45 eV higher.", "The polarisations' onsets lie close together: their spread, from where one reaches 1 per μm to where all do, is 0.04 eV.", "Up to 8 eV, the mean ε₂, smoothed by 0.1 eV, has peaks of 18 at 2.2 eV and 18 at 3.3 eV.", "Light of 589 nm lies above the direct gap, so the index there is the real part of a complex one, which we haven't tested and which can change fast with the wavelength. The mean index doesn't rise from 656 nm to 486, where it is 4.37 and 3.80, so it has no Abbe number.", "Sunlight (AM1.5G) offers 62.0 mA/cm² above the band gap of 0.60 eV, of which a film 500 nm thick on a mirror, with no reflection at its front, absorbs 51.3 by direct transitions. With only the radiative loss of a perfect absorber with that gap, a film's efficiency would be 15.6%.", "The remaining notes are on the crystal's structure and ground state.", "Without spin–orbit coupling, a narrow gap in r²SCAN of a compound of Sb, Te, Hg or Tl can be too wide as well as too narrow."]}, "run_times": {"this_property": ["HSE06 single point with band energies (18 atoms, 36 k-points, bands at 6 k-points): 79 s on 16 vCPUs (AMD EPYC).", "r²SCAN single point with independent-particle optics (18 atoms, 100 k-points, 243 bands, k·p interpolation between the k-points): 1.8 min on 16 vCPUs (AMD EPYC).", "r²SCAN single point with independent-particle optics (18 atoms, 100 k-points, 1 k-point for the optics, 66 empty bands): 45 s on 16 vCPUs (AMD EPYC).", "Together these used 62 vCPU-minutes."]}}